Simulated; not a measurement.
{"formula": "Sr5Ge2P6", "space_group": "Pbam", "property": "refractive index and optical absorption", "method": {"name": "r²SCAN+rVV10 by independent particles, moved to HSE06's gap, without excitons, local fields, phonons or spin–orbit coupling", "program": "dft", "known_error": "In our tests on 54 crystals with direct gaps over 1.2 eV, it missed the refractive index measured below the gap by 3% on average, while Abbe numbers were about a quarter too high, and absorption near the edge was often only half the measured."}, "caution": "Some of these results are doubtful; see the notes after them.", "structure": {"cell": {"a": 12.019, "b": 13.649, "c": 4.008}, "sites": [["Sr", "2a", 0, 0, 0], ["Sr", "4g", 0.1203, 0.2383, 0], ["Sr", "4g", 0.1252, 0.571, 0], ["Ge", "4h", 0.2194, 0.9002, 0.5], ["P", "4g", 0.1417, 0.8148, 0], ["P", "4h", 0.0867, 0.397, 0.5], ["P", "4h", 0.1754, 0.0689, 0.5]], "relaxed_in": "r²SCAN+rVV10", "starting_structure": "a guess, made by putting other elements into another crystal's structure, and relaxing or resizing it with learned potentials"}, "values": {"refractive_index_at_long_wavelengths": 3.05, "electronic_permittivity": 9.28, "refractive_index_at_589_nm": 3.26, "refractive_index_at_589_nm_by_polarisation": {"along a": 3.29, "along b": 3.24, "along c": 3.24}, "birefringence_at_long_wavelengths": 0.052, "birefringence_at_589_nm": 0.054, "abbe_number": null, "onset_of_direct_absorption_at_1_per_μm_eV": 1.05, "onset_above_band_gap_eV": 0.4, "onset_of_direct_absorption_at_10_per_μm_eV": 2.39, "direct_absorption_at_589_nm_per_μm": 8.3, "efficiency_of_an_ideal_solar_cell_0.5_μm_thick_by_direct_absorption_percent": 16.9}, "ground_state": {"method": "r²SCAN+rVV10", "program": "dft", "energy_above_hull_meV_per_atom": 48, "magnetic_order": "none"}, "notes_on_the_results": {"notes": ["Every transition is moved up by 0.37 eV, which makes the least direct gap 0.67 eV, as in HSE06. The band gap in HSE06 is 0.65 eV, and without phonons nothing is absorbed between the two.", "The transition across r²SCAN+rVV10's least direct gap, at Γ, is weak: its Kane energy 2|p|²/m is 0.11 eV, as a mean over polarisations (0.00 along a, 0.00 along b and 0.33 along c). The first transition at that point whose mean Kane energy is 1 eV or more lies 0.37 eV higher.", "Direct absorption that is under 1 per μm, but can still matter in a thick piece, begins at the least direct gap of 0.67 eV.", "Some polarisation reaches 1 per μm at 0.84 eV, and at 1.09 eV all of them do, a spread of 0.25 eV. By axis, it is first reached at 1.09 eV along a, 1.03 eV along b and 0.84 eV along c. In between, the strongest absorption falls back to 1.1 per μm, at 1.00 eV.", "Up to 8 eV, the mean ε₂, smoothed by 0.1 eV, has a peak of 12 at 4.1 eV.", "Light of 589 nm lies above the direct gap, so the index there is the real part of a complex one, which we haven't tested and which can change fast with the wavelength. The mean index rises by 0.2979 from 656 to 486 nm, for an Abbe number of 7.6, which doesn't count, since the crystal absorbs at or near those wavelengths.", "Sunlight (AM1.5G) offers 61.1 mA/cm² above the band gap of 0.65 eV, of which a film 500 nm thick on a mirror, with no reflection at its front, absorbs 49.4. With only the radiative loss of a perfect absorber with that gap, a film's efficiency would be 16.9%. That is as uncertain as the absorption near the edge.", "The shift exceeds the gap that it corrects, so the strength of the absorption near the edge is uncertain.", "The onsets share the error of HSE06's gap. In our tests on 27 semiconductors to which it gave under 1 eV, HSE06 missed the measured gap by 0.2 eV on average.", "The remaining notes are on the crystal's structure and ground state.", "In r²SCAN+rVV10, a gap as narrow as this crystal's is often half the real one, or less."]}, "run_times": {"this_property": ["HSE06 single point with band energies, 2 runs (26 atoms, 24 k-points): 32 s (bands at 3 k-points) and 42 s (bands at 4 k-points) on 32 vCPUs (AMD EPYC).", "r²SCAN+rVV10 single point with independent-particle optics (26 atoms, 48 k-points, 277 bands, k·p interpolation between the k-points): 59 s on 16 vCPUs (AMD EPYC).", "r²SCAN+rVV10 single point with independent-particle optics (26 atoms, 48 k-points, 1 k-point for the optics, 83 empty bands): 34 s on 16 vCPUs (AMD EPYC).", "Together these used 64 vCPU-minutes."]}}